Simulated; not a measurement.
{"material": "amorphous MgO on GaSb", "family": "amorphous insulators on silicon, germanium and other cubic channels", "design": {"channel": "GaSb", "host": "Mg", "guest": null, "share": 0.3, "nitrogen": 0}, "what": "one periodic stack of amorphous MgO and GaSb(001), with two interfaces", "formula": "Ga48Mg99O111Sb40", "method": "A stack is periodic, with two abrupt interfaces on GaSb(001), and has no native oxide, interlayer, hydrogen or fixed charge. Both of the channel's faces end in Ga. The insulator has just enough extra anions to take the electrons of the faces' cut bonds. The insulator was melted and quenched between the faces by the learned potential PET-MAD, with every mass set to 25 u, under restraints that keep the channel whole, its back bonds free of anions, the anions apart and the film unpolarised. Then r²SCAN relaxed it for up to about eight steps at one k-point, with the channel's inner planes held, and lined up the two sides by the potentials at their atoms. The insulator's edges are medians over 6 cells of the glass alone, which PET-MAD quenched and r²SCAN relaxed. They are from PBE0 with 1/ε∞ of exact exchange, in one snapshot of PET-MAD's zero-point and 300 K vibrations. The channel's edges are HSE06's at r²SCAN's lattice, with the valence edge raised as spin–orbit coupling raises r²SCAN's. The code is our DFT code, but for the channel's lattice and spin–orbit shift and the glass's ε∞, which are VASP's.", "check_against_measurements": {"summary": "This method failed its check, against internal photoemission from one group on 12 channels and photoemission from seven groups on silicon. Between channels, a change in the insulator's conduction edge over the channel's valence edge was 0.68 eV off (root mean square), where 0.5 was allowed and predicting no change gives 0.70. A change of insulator was 0.69 eV off for electrons, against 0.64, and 0.87 for holes, against 0.92. Without silica, both were about twice as far off as predicting no change. Against internal photoemission, the conduction edges of insulators other than silica lay 0.5 eV too low on silicon, on average, and 0.5 eV too high on germanium. Barriers for holes were 0.7 eV too high on average, and Al₂O₃'s and HfO₂'s on silicon 0.9 to 2.3 eV too high. Nine of the alloy channels weren't compared, SiGe among them. The channel's gap, which the barrier for electrons subtracts, is unchecked, as are the density, the permittivity and the bonds.", "properties": {}}, "caveats": ["The potential feels no long-range field, and it sets where the ions near the interface end up, and so the interface's dipole. Melting eight pairs again in r²SCAN moved their mean barriers by up to 0.7 eV, and the standard errors leave that out.", "A stack has a gap if r²SCAN gives it over 0.3 eV at its one k-point. The others are averaged in, and the mean is unsound if they are the majority.", "By our own rule, a cell is partly crystallised if its cations' strongest Bragg peak is over half a perfect crystal's. Glassy ones have 0.15 to 0.4 of it, and some lie between.", "The hybrid's gaps of these glasses can miss those of real films by about 2 eV either way. Silica's is 9.9 eV against a measured 8.9 (Afanas'ev and Stesmans, 2000)."], "this_stack": {"electron_barrier_ev": 2.006, "hole_barrier_ev": 3.138, "r2scan_gap_at_one_k_point_ev": 1.042}, "mean_of_all_stacks": {"electron_barrier_ev": 1.693, "hole_barrier_ev": 3.451, "percent_with_a_gap": 100.0}, "partly_crystallised": false, "strongest_bragg_peak_of_the_cations": 0.159, "mean_atom_of_the_channel_faces": {"bonds_to_insulator_anions": 2.062, "bonds_to_insulator_cations": 0.562, "bonds_along_the_face": 0.0, "share_with_under_four_bonds": 0.0}, "largest_force_left_ev_angstrom": 0.289, "quench_ps": 14.7, "structure_from_learned_potential": {"lattice_angstrom": [[12.272, 0.0, 0.0], [0.0, 12.272, 0.0], [0.0, 0.0, 34.359]], "sites_fractional": [["Ga", 0.9846, 0.9674, 0.4484], ["Ga", 0.2869, 0.2722, 0.4495], ["Ga", 0.9945, 0.4615, 0.4638], ["Ga", 0.3074, 0.7405, 0.4499], ["Ga", 0.4975, 0.9655, 0.4333], ["Ga", 0.7784, 0.2813, 0.458], ["Ga", 0.4847, 0.4652, 0.444], ["Ga", 0.7745, 0.7625, 0.4429], ["Sb", 0.127, 0.3699, 0.4074], ["Sb", 0.3795, 0.1252, 0.4024], ["Sb", 0.1368, 0.8579, 0.4085], ["Sb", 0.3896, 0.6132, 0.398], ["Sb", 0.6364, 0.3647, 0.4043], ["Sb", 0.8776, 0.1269, 0.4088], ["Sb", 0.642, 0.8643, 0.3933], ["Sb", 0.8899, 0.6089, 0.4092], ["Ga", 0.9999, 0.2483, 0.3601], ["Ga", 0.2445, 0.9958, 0.3601], ["Ga", 0.0033, 0.7462, 0.361], ["Ga", 0.2448, 0.4968, 0.3583], ["Ga", 0.5034, 0.249, 0.3574], ["Ga", 0.7584, 0.0105, 0.3569], ["Ga", 0.5016, 0.7484, 0.3541], ["Ga", 0.7544, 0.5024, 0.3599], ["Sb", 0.125, 0.125, 0.3125], ["Sb", 0.375, 0.375, 0.3125], ["Sb", 0.125, 0.625, 0.3125], ["Sb", 0.375, 0.875, 0.3125], ["Sb", 0.625, 0.125, 0.3125], ["Sb", 0.875, 0.375, 0.3125], ["Sb", 0.625, 0.625, 0.3125], ["Sb", 0.875, 0.875, 0.3125], ["Ga", 0.0, 0.0, 0.2679], ["Ga", 0.25, 0.25, 0.2679], ["Ga", 0.0, 0.5, 0.2679], ["Ga", 0.25, 0.75, 0.2679], ["Ga", 0.5, 0.0, 0.2679], ["Ga", 0.75, 0.25, 0.2679], ["Ga", 0.5, 0.5, 0.2679], ["Ga", 0.75, 0.75, 0.2679], ["Sb", 0.125, 0.375, 0.2232], ["Sb", 0.375, 0.125, 0.2232], ["Sb", 0.125, 0.875, 0.2232], ["Sb", 0.375, 0.625, 0.2232], ["Sb", 0.625, 0.375, 0.2232], ["Sb", 0.875, 0.125, 0.2232], ["Sb", 0.625, 0.875, 0.2232], ["Sb", 0.875, 0.625, 0.2232], ["Ga", 0.0, 0.25, 0.1786], ["Ga", 0.25, 0.0, 0.1786], ["Ga", 0.0, 0.75, 0.1786], ["Ga", 0.25, 0.5, 0.1786], ["Ga", 0.5, 0.25, 0.1786], ["Ga", 0.75, 0.0, 0.1786], ["Ga", 0.5, 0.75, 0.1786], ["Ga", 0.75, 0.5, 0.1786], ["Sb", 0.125, 0.125, 0.1339], ["Sb", 0.375, 0.375, 0.1339], ["Sb", 0.125, 0.625, 0.1339], ["Sb", 0.375, 0.875, 0.1339], ["Sb", 0.625, 0.125, 0.1339], ["Sb", 0.875, 0.375, 0.1339], ["Sb", 0.625, 0.625, 0.1339], ["Sb", 0.875, 0.875, 0.1339], ["Ga", 0.0039, 0.999, 0.086], ["Ga", 0.2452, 0.2554, 0.0886], ["Ga", 0.9928, 0.5085, 0.0901], ["Ga", 0.2464, 0.7571, 0.0886], ["Ga", 0.4867, 0.0106, 0.0891], ["Ga", 0.749, 0.2538, 0.0896], ["Ga", 0.4914, 0.5054, 0.0878], ["Ga", 0.7505, 0.7523, 0.0911], ["Sb", 0.1252, 0.3937, 0.0467], ["Sb", 0.3657, 0.136, 0.0389], ["Sb", 0.1364, 0.8816, 0.0381], ["Sb", 0.3784, 0.6463, 0.0423], ["Sb", 0.6183, 0.3731, 0.0449], ["Sb", 0.8801, 0.1436, 0.0423], ["Sb", 0.6285, 0.8894, 0.0519], ["Sb", 0.8642, 0.6284, 0.0442], ["Ga", 0.9673, 0.3119, 0.0017], ["Ga", 0.2483, 0.0284, 0.9826], ["Ga", 0.0129, 0.731, 0.0017], ["Ga", 0.2312, 0.5425, 0.0008], ["Ga", 0.5315, 0.2258, 0.9961], ["Ga", 0.7311, 0.0264, 0.0067], ["Ga", 0.5386, 0.7542, 0.0038], ["Ga", 0.7167, 0.5157, 0.0001], ["Mg", 0.4607, 0.2854, 0.8335], ["Mg", 0.3997, 0.0318, 0.8537], ["O", 0.2087, 0.5234, 0.7915], ["Mg", 0.88, 0.2798, 0.5388], ["O", 0.1106, 0.4117, 0.6088], ["O", 0.1961, 0.5354, 0.6833], ["Mg", 0.0186, 0.9426, 0.7395], ["Mg", 0.5642, 0.4502, 0.6733], ["O", 0.965, 0.6043, 0.7544], ["O", 0.5382, 0.499, 0.4944], ["O", 0.3734, 0.0649, 0.7145], ["Mg", 0.2903, 0.3898, 0.6801], ["O", 0.1184, 0.741, 0.6406], ["O", 0.1317, 0.84, 0.8833], ["O", 0.3055, 0.47, 0.9623], ["Mg", 0.7136, 0.3839, 0.6027], ["Mg", 0.2555, 0.7844, 0.6125], ["Mg", 0.3496, 0.1347, 0.6605], ["O", 0.1393, 0.0636, 0.5656], ["O", 0.5091, 0.9783, 0.8152], ["Mg", 0.5171, 0.997, 0.9458], ["Mg", 0.8723, 0.8904, 0.6408], ["Mg", 0.1521, 0.047, 0.8095], ["Mg", 0.6088, 0.6334, 0.5153], ["Mg", 0.6449, 0.0171, 0.8519], ["O", 0.7409, 0.5617, 0.8104], ["Mg", 0.2741, 0.0344, 0.5948], ["O", 0.9449, 0.8837, 0.6919], ["O", 0.3606, 0.7733, 0.7983], ["Mg", 0.5122, 0.0037, 0.7024], ["Mg", 0.9894, 0.346, 0.8097], ["Mg", 0.6343, 0.8718, 0.5071], ["Mg", 0.7965, 0.3967, 0.9317], ["Mg", 0.5893, 0.567, 0.593], ["Mg", 0.3743, 0.1866, 0.9193], ["Mg", 0.2206, 0.8189, 0.7706], ["O", 0.3429, 0.7154, 0.6527], ["O", 0.7747, 0.1902, 0.6921], ["Mg", 0.6778, 0.4146, 0.8288], ["O", 0.8007, 0.9276, 0.7531], ["Mg", 0.3706, 0.7243, 0.5419], ["Mg", 0.6238, 0.2172, 0.6758], ["Mg", 0.8775, 0.2125, 0.874], ["O", 0.1366, 0.7429, 0.8104], ["Mg", 0.2569, 0.764, 0.8513], ["Mg", 0.132, 0.7497, 0.9304], ["Mg", 0.1162, 0.9117, 0.5434], ["Mg", 0.5963, 0.1271, 0.5158], ["O", 0.2336, 0.2561, 0.6622], ["Mg", 0.6951, 0.8675, 0.9362], ["O", 0.7804, 0.106, 0.8449], ["O", 0.8687, 0.871, 0.4615], ["Mg", 0.6296, 0.6341, 0.9331], ["Mg", 0.0715, 0.6037, 0.7959], ["O", 0.2217, 0.777, 0.5575], ["O", 0.6102, 0.0984, 0.9819], ["Mg", 0.2279, 0.303, 0.6048], ["O", 0.617, 0.2887, 0.8016], ["O", 0.3588, 0.0332, 0.9432], ["O", 0.6733, 0.244, 0.6224], ["Mg", 0.8976, 0.8778, 0.5168], ["Mg", 0.0965, 0.1442, 0.5188], ["Mg", 0.4793, 0.935, 0.5746], ["Mg", 0.7332, 0.7593, 0.8545], ["Mg", 0.7705, 0.09, 0.9248], ["Mg", 0.7974, 0.5478, 0.6762], ["Mg", 0.0254, 0.8218, 0.8386], ["Mg", 0.0023, 0.7637, 0.5966], ["Mg", 0.3427, 0.6129, 0.7967], ["O", 0.2338, 0.221, 0.4975], ["Mg", 0.4315, 0.7707, 0.7455], ["O", 0.5254, 0.0974, 0.6563], ["Mg", 0.6026, 0.6389, 0.7986], ["O", 0.8317, 0.3439, 0.8345], ["O", 0.5723, 0.4118, 0.5772], ["O", 0.3077, 0.6551, 0.4949], ["O", 0.5578, 0.3267, 0.7122], ["O", 0.989, 0.3407, 0.749], ["Mg", 0.3504, 0.1863, 0.539], ["Mg", 0.2016, 0.3714, 0.9382], ["Mg", 0.5481, 0.218, 0.7563], ["O", 0.5859, 0.852, 0.6142], ["Mg", 0.4124, 0.9387, 0.5031], ["Mg", 0.9735, 0.4767, 0.7189], ["Mg", 0.4795, 0.824, 0.8313], ["O", 0.5749, 0.7023, 0.8503], ["O", 0.9004, 0.7172, 0.8551], ["Mg", 0.2271, 0.4784, 0.8455], ["Mg", 0.584, 0.3603, 0.5229], ["O", 0.0048, 0.9265, 0.6113], ["O", 0.313, 0.6642, 0.7339], ["Mg", 0.3949, 0.0526, 0.7719], ["O", 0.5564, 0.4024, 0.8734], ["Mg", 0.6444, 0.9155, 0.7762], ["O", 0.7529, 0.2508, 0.9132], ["O", 0.4936, 0.8247, 0.5324], ["O", 0.2012, 0.0288, 0.6552], ["O", 0.8051, 0.4494, 0.7218], ["O", 0.8717, 0.1457, 0.5708], ["O", 0.6402, 0.6512, 0.9906], ["O", 0.3035, 0.3396, 0.8378], ["O", 0.5569, 0.0011, 0.4832], ["Mg", 0.1785, 0.3647, 0.5181], ["Mg", 0.8907, 0.6915, 0.9118], ["Mg", 0.8381, 0.2967, 0.7282], ["O", 0.4775, 0.5954, 0.918], ["Mg", 0.4135, 0.4491, 0.5899], ["O", 0.9074, 0.5193, 0.91], ["Mg", 0.4849, 0.5609, 0.8598], ["Mg", 0.0267, 0.428, 0.8841], ["O", 0.1335, 0.2127, 0.7987], ["Mg", 0.3751, 0.5082, 0.5142], ["O", 0.4868, 0.5294, 0.7983], ["Mg", 0.2277, 0.0034, 0.7165], ["Mg", 0.0243, 0.188, 0.7571], ["O", 0.0106, 0.7919, 0.5384], ["Mg", 0.3026, 0.5746, 0.9163], ["O", 0.9814, 0.1996, 0.6403], ["Mg", 0.0695, 0.1825, 0.9226], ["Mg", 0.1094, 0.1567, 0.6712], ["Mg", 0.195, 0.23, 0.8564], ["Mg", 0.5307, 0.2001, 0.592], ["Mg", 0.9731, 0.3592, 0.6297], ["O", 0.8656, 0.4193, 0.9849], ["Mg", 0.6106, 0.7117, 0.7119], ["O", 0.1676, 0.4838, 0.8997], ["Mg", 0.0876, 0.5581, 0.6363], ["O", 0.4455, 0.5934, 0.5634], ["O", 0.6781, 0.7371, 0.4821], ["O", 0.4973, 0.2346, 0.5341], ["O", 0.5355, 0.831, 0.9548], ["O", 0.6005, 0.0576, 0.5712], ["Mg", 0.0886, 0.8979, 0.6612], ["O", 0.2413, 0.0694, 0.8577], ["Mg", 0.7597, 0.2198, 0.8072], ["O", 0.3, 0.3956, 0.5545], ["O", 0.0447, 0.3346, 0.9538], ["Mg", 0.7133, 0.7893, 0.5851], ["O", 0.858, 0.1628, 0.7673], ["Mg", 0.4551, 0.8244, 0.6464], ["O", 0.8659, 0.4074, 0.5823], ["Mg", 0.8089, 0.5715, 0.757], ["O", 0.6403, 0.9971, 0.9084], ["Mg", 0.9936, 0.4964, 0.9594], ["O", 0.3627, 0.0259, 0.5436], ["Mg", 0.764, 0.0348, 0.5708], ["O", 0.4796, 0.1634, 0.8755], ["O", 0.1587, 0.8525, 0.7175], ["O", 0.3257, 0.6075, 0.8571], ["O", 0.2809, 0.7214, 0.9353], ["O", 0.3535, 0.1877, 0.6004], ["Mg", 0.6225, 0.0035, 0.6266], ["O", 0.413, 0.4558, 0.6479], ["O", 0.2558, 0.976, 0.7756], ["O", 0.4941, 0.2808, 0.9467], ["O", 0.377, 0.8724, 0.876], ["O", 0.0128, 0.6026, 0.5814], ["Mg", 0.9687, 0.9632, 0.9453], ["O", 0.3612, 0.9083, 0.6122], ["O", 0.7765, 0.0096, 0.6291], ["O", 0.7583, 0.8967, 0.5434], ["O", 0.9313, 0.0981, 0.9166], ["O", 0.7391, 0.7341, 0.9127], ["O", 0.3856, 0.8714, 0.4542], ["O", 0.0821, 0.0825, 0.7223], ["O", 0.0232, 0.0023, 0.4999], ["O", 0.6091, 0.0646, 0.7432], ["Mg", 0.4222, 0.7658, 0.9181], ["O", 0.046, 0.2912, 0.5379], ["O", 0.4107, 0.2041, 0.7857], ["Mg", 0.1082, 0.6645, 0.5342], ["Mg", 0.0215, 0.4494, 0.5613], ["O", 0.9494, 0.4962, 0.6618], ["O", 0.0318, 0.2714, 0.8709], ["O", 0.3615, 0.3971, 0.4674], ["O", 0.226, 0.2324, 0.9163], ["O", 0.886, 0.3667, 0.4822], ["O", 0.8022, 0.9632, 0.964], ["O", 0.9819, 0.7857, 0.95], ["Mg", 0.229, 0.9624, 0.9004], ["O", 0.525, 0.5726, 0.7091], ["Mg", 0.8192, 0.1648, 0.6362], ["O", 0.0176, 0.491, 0.8324], ["Mg", 0.8471, 0.5961, 0.588], ["O", 0.7101, 0.2501, 0.5059], ["Mg", 0.8494, 0.9928, 0.8068], ["Mg", 0.0048, 0.0847, 0.5964], ["Mg", 0.8497, 0.7988, 0.7235], ["Mg", 0.384, 0.5907, 0.6806], ["Mg", 0.2314, 0.5231, 0.7378], ["Mg", 0.7709, 0.0715, 0.7294], ["O", 0.6696, 0.4797, 0.948], ["Mg", 0.4826, 0.4489, 0.7467], ["O", 0.3293, 0.3991, 0.7361], ["O", 0.8453, 0.7461, 0.615], ["O", 0.7622, 0.6739, 0.7133], ["O", 0.0095, 0.9566, 0.8017], ["Mg", 0.5973, 0.2553, 0.8992], ["O", 0.7248, 0.8964, 0.8273], ["O", 0.6812, 0.5103, 0.6389], ["Mg", 0.2788, 0.2982, 0.7808], ["O", 0.5832, 0.7655, 0.7667], ["O", 0.7001, 0.6377, 0.5632], ["Mg", 0.877, 0.557, 0.843], ["O", 0.0976, 0.6113, 0.9787], ["O", 0.0804, 0.5045, 0.5077], ["O", 0.5089, 0.8418, 0.7], ["Mg", 0.2085, 0.7136, 0.6888], ["Mg", 0.5135, 0.4415, 0.9327], ["O", 0.1306, 0.0205, 0.9485]]}, "structure_after_r2scan": {"lattice_angstrom": [[12.272, 0.0, 0.0], [0.0, 12.272, 0.0], [0.0, 0.0, 34.359]], "sites_fractional": [["Ga", 0.9845, 0.9579, 0.4467], ["Ga", 0.2842, 0.2684, 0.451], ["Ga", 0.9912, 0.454, 0.4633], ["Ga", 0.3142, 0.7383, 0.4462], ["Ga", 0.4983, 0.9651, 0.4331], ["Ga", 0.7761, 0.2726, 0.458], ["Ga", 0.4919, 0.4534, 0.4412], ["Ga", 0.7726, 0.7623, 0.4392], ["Sb", 0.1281, 0.368, 0.4081], ["Sb", 0.3794, 0.1241, 0.403], ["Sb", 0.1377, 0.8522, 0.407], ["Sb", 0.3958, 0.6061, 0.3964], ["Sb", 0.6413, 0.3548, 0.4021], ["Sb", 0.8814, 0.1233, 0.4093], ["Sb", 0.6403, 0.8661, 0.3917], ["Sb", 0.8907, 0.607, 0.4083], ["Ga", 0.0005, 0.248, 0.3603], ["Ga", 0.2443, 0.9953, 0.3604], ["Ga", 0.0017, 0.7443, 0.3602], ["Ga", 0.2439, 0.4958, 0.3584], ["Ga", 0.5009, 0.2461, 0.3569], ["Ga", 0.7598, 0.0123, 0.3569], ["Ga", 0.5012, 0.7473, 0.3534], ["Ga", 0.7544, 0.5016, 0.3596], ["Sb", 0.125, 0.125, 0.3125], ["Sb", 0.375, 0.375, 0.3125], ["Sb", 0.125, 0.625, 0.3125], ["Sb", 0.375, 0.875, 0.3125], ["Sb", 0.625, 0.125, 0.3125], ["Sb", 0.875, 0.375, 0.3125], ["Sb", 0.625, 0.625, 0.3125], ["Sb", 0.875, 0.875, 0.3125], ["Ga", 0.0, 0.0, 0.2679], ["Ga", 0.25, 0.25, 0.2679], ["Ga", 0.0, 0.5, 0.2679], ["Ga", 0.25, 0.75, 0.2679], ["Ga", 0.5, 0.0, 0.2679], ["Ga", 0.75, 0.25, 0.2679], ["Ga", 0.5, 0.5, 0.2679], ["Ga", 0.75, 0.75, 0.2679], ["Sb", 0.125, 0.375, 0.2232], ["Sb", 0.375, 0.125, 0.2232], ["Sb", 0.125, 0.875, 0.2232], ["Sb", 0.375, 0.625, 0.2232], ["Sb", 0.625, 0.375, 0.2232], ["Sb", 0.875, 0.125, 0.2232], ["Sb", 0.625, 0.875, 0.2232], ["Sb", 0.875, 0.625, 0.2232], ["Ga", 0.0, 0.25, 0.1786], ["Ga", 0.25, 0.0, 0.1786], ["Ga", 0.0, 0.75, 0.1786], ["Ga", 0.25, 0.5, 0.1786], ["Ga", 0.5, 0.25, 0.1786], ["Ga", 0.75, 0.0, 0.1786], ["Ga", 0.5, 0.75, 0.1786], ["Ga", 0.75, 0.5, 0.1786], ["Sb", 0.125, 0.125, 0.1339], ["Sb", 0.375, 0.375, 0.1339], ["Sb", 0.125, 0.625, 0.1339], ["Sb", 0.375, 0.875, 0.1339], ["Sb", 0.625, 0.125, 0.1339], ["Sb", 0.875, 0.375, 0.1339], ["Sb", 0.625, 0.625, 0.1339], ["Sb", 0.875, 0.875, 0.1339], ["Ga", 0.0013, 0.0013, 0.0855], ["Ga", 0.2432, 0.2569, 0.0877], ["Ga", 0.9923, 0.509, 0.0895], ["Ga", 0.2455, 0.7575, 0.0883], ["Ga", 0.4833, 0.0122, 0.0892], ["Ga", 0.7475, 0.2542, 0.0895], ["Ga", 0.4895, 0.5046, 0.0879], ["Ga", 0.7487, 0.7543, 0.091], ["Sb", 0.1211, 0.3936, 0.0442], ["Sb", 0.3562, 0.1299, 0.0383], ["Sb", 0.128, 0.8765, 0.037], ["Sb", 0.3728, 0.6419, 0.0415], ["Sb", 0.6107, 0.368, 0.0451], ["Sb", 0.874, 0.142, 0.0406], ["Sb", 0.623, 0.8883, 0.0518], ["Sb", 0.8568, 0.6242, 0.0441], ["Ga", 0.9566, 0.3131, 0.0008], ["Ga", 0.2325, 0.0177, 0.9821], ["Ga", 0.002, 0.7267, 0.0009], ["Ga", 0.226, 0.5436, 0.9974], ["Ga", 0.5189, 0.2207, 0.9968], ["Ga", 0.7219, 0.0249, 0.0058], ["Ga", 0.5313, 0.7521, 0.0042], ["Ga", 0.7052, 0.5121, 0.0005], ["Mg", 0.4465, 0.2797, 0.8337], ["Mg", 0.3835, 0.0291, 0.8549], ["O", 0.1972, 0.5212, 0.7907], ["Mg", 0.8635, 0.2559, 0.5416], ["O", 0.0915, 0.3983, 0.6078], ["O", 0.1464, 0.5229, 0.6899], ["Mg", 0.956, 0.9492, 0.7439], ["Mg", 0.5603, 0.4307, 0.6715], ["O", 0.9575, 0.5978, 0.7489], ["O", 0.5487, 0.4869, 0.4916], ["O", 0.3553, 0.0474, 0.7158], ["Mg", 0.2948, 0.3627, 0.6828], ["O", 0.104, 0.7189, 0.6393], ["O", 0.12, 0.8294, 0.8832], ["O", 0.3032, 0.4648, 0.959], ["Mg", 0.6949, 0.3684, 0.6013], ["Mg", 0.2392, 0.7601, 0.61], ["Mg", 0.3284, 0.1129, 0.6618], ["O", 0.1221, 0.0432, 0.5659], ["O", 0.4894, 0.9744, 0.8155], ["Mg", 0.5033, 0.9941, 0.9464], ["Mg", 0.8553, 0.8738, 0.6478], ["Mg", 0.1308, 0.04, 0.8103], ["Mg", 0.6476, 0.604, 0.5079], ["Mg", 0.6243, 0.0138, 0.852], ["O", 0.7302, 0.5573, 0.8097], ["Mg", 0.2594, 0.0185, 0.5941], ["O", 0.9408, 0.8566, 0.6966], ["O", 0.3469, 0.7647, 0.7948], ["Mg", 0.4951, 0.9895, 0.7033], ["Mg", 0.9672, 0.3404, 0.8091], ["Mg", 0.6199, 0.8545, 0.5073], ["Mg", 0.7767, 0.3938, 0.9321], ["Mg", 0.5715, 0.5587, 0.5878], ["Mg", 0.3581, 0.1825, 0.9209], ["Mg", 0.203, 0.8135, 0.7702], ["O", 0.3313, 0.6885, 0.6488], ["O", 0.764, 0.1845, 0.6916], ["Mg", 0.6563, 0.4132, 0.8271], ["O", 0.7977, 0.9489, 0.7576], ["Mg", 0.3596, 0.7133, 0.5397], ["Mg", 0.6088, 0.1975, 0.6769], ["Mg", 0.8583, 0.2125, 0.8745], ["O", 0.1187, 0.7367, 0.8093], ["Mg", 0.2424, 0.7573, 0.8498], ["Mg", 0.1192, 0.7431, 0.9311], ["Mg", 0.1092, 0.8945, 0.5401], ["Mg", 0.5914, 0.1121, 0.5187], ["O", 0.2161, 0.2416, 0.6649], ["Mg", 0.6796, 0.862, 0.9369], ["O", 0.7598, 0.1058, 0.845], ["O", 0.8661, 0.8671, 0.4596], ["Mg", 0.6157, 0.6262, 0.9333], ["Mg", 0.0581, 0.5962, 0.7944], ["O", 0.2059, 0.7541, 0.5544], ["O", 0.6007, 0.0968, 0.9808], ["Mg", 0.2105, 0.2866, 0.6079], ["O", 0.5977, 0.2866, 0.7989], ["O", 0.3434, 0.0266, 0.943], ["O", 0.6533, 0.232, 0.6234], ["Mg", 0.8852, 0.8702, 0.5157], ["Mg", 0.0883, 0.1296, 0.519], ["Mg", 0.4628, 0.9205, 0.574], ["Mg", 0.7167, 0.7551, 0.8551], ["Mg", 0.7511, 0.0872, 0.9242], ["Mg", 0.7762, 0.5264, 0.6782], ["Mg", 0.0105, 0.8146, 0.8396], ["Mg", 0.9794, 0.7541, 0.5981], ["Mg", 0.3367, 0.6035, 0.7952], ["O", 0.2241, 0.2141, 0.497], ["Mg", 0.4207, 0.7591, 0.7426], ["O", 0.5103, 0.0772, 0.6558], ["Mg", 0.5934, 0.6362, 0.7975], ["O", 0.8117, 0.3438, 0.8354], ["O", 0.5596, 0.4051, 0.5742], ["O", 0.3205, 0.6507, 0.4892], ["O", 0.5359, 0.3091, 0.7098], ["O", 0.9827, 0.3425, 0.7455], ["Mg", 0.3387, 0.1852, 0.5422], ["Mg", 0.1885, 0.3691, 0.937], ["Mg", 0.5264, 0.207, 0.7561], ["O", 0.569, 0.8289, 0.6123], ["Mg", 0.402, 0.9361, 0.5017], ["Mg", 0.9988, 0.4733, 0.7128], ["Mg", 0.4631, 0.8194, 0.8302], ["O", 0.5606, 0.6976, 0.8486], ["O", 0.8838, 0.7135, 0.8553], ["Mg", 0.2162, 0.4735, 0.8443], ["Mg", 0.5746, 0.3432, 0.5224], ["O", 0.9855, 0.9104, 0.6173], ["O", 0.3213, 0.6346, 0.7294], ["Mg", 0.3736, 0.0395, 0.7735], ["O", 0.5401, 0.3995, 0.8706], ["Mg", 0.6437, 0.9075, 0.7749], ["O", 0.7341, 0.2488, 0.9137], ["O", 0.4764, 0.819, 0.5306], ["O", 0.1847, 0.0145, 0.6569], ["O", 0.7653, 0.434, 0.7232], ["O", 0.8556, 0.1217, 0.5724], ["O", 0.6328, 0.6495, 0.9901], ["O", 0.2884, 0.3337, 0.8374], ["O", 0.553, 0.9919, 0.4836], ["Mg", 0.1639, 0.3499, 0.5221], ["Mg", 0.8752, 0.6905, 0.912], ["Mg", 0.83, 0.2957, 0.7265], ["O", 0.4633, 0.5943, 0.9183], ["Mg", 0.3985, 0.4303, 0.5888], ["O", 0.891, 0.5173, 0.9086], ["Mg", 0.4752, 0.5554, 0.8604], ["Mg", 0.0125, 0.4243, 0.8829], ["O", 0.1203, 0.2057, 0.7978], ["Mg", 0.3868, 0.5126, 0.508], ["O", 0.4813, 0.5234, 0.7969], ["Mg", 0.206, 0.9871, 0.7183], ["Mg", 0.0137, 0.1882, 0.7559], ["O", 0.9932, 0.7841, 0.5402], ["Mg", 0.29, 0.5728, 0.9138], ["O", 0.967, 0.1841, 0.6398], ["Mg", 0.0529, 0.1802, 0.9219], ["Mg", 0.091, 0.1396, 0.6722], ["Mg", 0.1796, 0.2243, 0.856], ["Mg", 0.514, 0.1724, 0.5959], ["Mg", 0.9553, 0.3427, 0.6293], ["O", 0.8527, 0.4184, 0.9837], ["Mg", 0.6122, 0.7044, 0.7111], ["O", 0.1537, 0.4817, 0.8983], ["Mg", 0.0665, 0.5455, 0.6348], ["O", 0.4203, 0.5747, 0.5617], ["O", 0.6786, 0.7298, 0.4788], ["O", 0.4911, 0.2179, 0.5369], ["O", 0.5211, 0.8288, 0.9557], ["O", 0.5881, 0.037, 0.5733], ["Mg", 0.0804, 0.8777, 0.6641], ["O", 0.2243, 0.0635, 0.8577], ["Mg", 0.7417, 0.2214, 0.8073], ["O", 0.2846, 0.3518, 0.5598], ["O", 0.0309, 0.3351, 0.952], ["Mg", 0.7027, 0.7722, 0.5855], ["O", 0.8472, 0.1788, 0.7679], ["Mg", 0.4377, 0.8049, 0.6445], ["O", 0.849, 0.3836, 0.5827], ["Mg", 0.7991, 0.5519, 0.7569], ["O", 0.6238, 0.9898, 0.9081], ["Mg", 0.9789, 0.4955, 0.9579], ["O", 0.3474, 0.0188, 0.5429], ["Mg", 0.7495, 0.0107, 0.5743], ["O", 0.4637, 0.1611, 0.8769], ["O", 0.1707, 0.827, 0.7139], ["O", 0.3151, 0.6021, 0.8556], ["O", 0.2679, 0.7141, 0.937], ["O", 0.3393, 0.1645, 0.6042], ["Mg", 0.6061, 0.9763, 0.629], ["O", 0.4025, 0.4392, 0.6483], ["O", 0.232, 0.968, 0.7766], ["O", 0.475, 0.2794, 0.9485], ["O", 0.3605, 0.8642, 0.8752], ["O", 0.9872, 0.5883, 0.5817], ["Mg", 0.9529, 0.9618, 0.9451], ["O", 0.3415, 0.8867, 0.61], ["O", 0.7589, 0.9913, 0.6327], ["O", 0.7459, 0.8796, 0.5433], ["O", 0.9141, 0.0966, 0.9157], ["O", 0.7226, 0.7284, 0.9126], ["O", 0.381, 0.8741, 0.4509], ["O", 0.0549, 0.0678, 0.7234], ["O", 0.0224, 0.9888, 0.4979], ["O", 0.5941, 0.0592, 0.7414], ["Mg", 0.4078, 0.7632, 0.9193], ["O", 0.0265, 0.2741, 0.5361], ["O", 0.3933, 0.1903, 0.7873], ["Mg", 0.0809, 0.6498, 0.5368], ["Mg", 0.9973, 0.4341, 0.5606], ["O", 0.9255, 0.483, 0.6605], ["O", 0.0149, 0.2683, 0.8691], ["O", 0.3705, 0.3883, 0.4671], ["O", 0.2101, 0.2287, 0.9157], ["O", 0.8736, 0.3712, 0.4792], ["O", 0.7892, 0.9594, 0.9627], ["O", 0.9683, 0.7819, 0.9495], ["Mg", 0.212, 0.9557, 0.8999], ["O", 0.5331, 0.5581, 0.7064], ["Mg", 0.8033, 0.1491, 0.6367], ["O", 0.9978, 0.4868, 0.8303], ["Mg", 0.8257, 0.5765, 0.5958], ["O", 0.707, 0.238, 0.5057], ["Mg", 0.8324, 0.9872, 0.8133], ["Mg", 0.9904, 0.0622, 0.598], ["Mg", 0.9058, 0.7178, 0.7162], ["Mg", 0.3948, 0.5788, 0.6796], ["Mg", 0.2271, 0.508, 0.7378], ["Mg", 0.7539, 0.0813, 0.7333], ["O", 0.6477, 0.4722, 0.9496], ["Mg", 0.4818, 0.439, 0.7463], ["O", 0.3231, 0.3848, 0.7377], ["O", 0.8271, 0.7315, 0.6193], ["O", 0.7624, 0.6592, 0.7121], ["O", 0.9895, 0.952, 0.8065], ["Mg", 0.5772, 0.2635, 0.9012], ["O", 0.7062, 0.8919, 0.8284], ["O", 0.6733, 0.5003, 0.635], ["Mg", 0.2656, 0.2864, 0.7817], ["O", 0.575, 0.7612, 0.7643], ["O", 0.6943, 0.6228, 0.5613], ["Mg", 0.8593, 0.5512, 0.8455], ["O", 0.0877, 0.6078, 0.9764], ["O", 0.0698, 0.4932, 0.5094], ["O", 0.4976, 0.8277, 0.6968], ["Mg", 0.2033, 0.6881, 0.687], ["Mg", 0.477, 0.445, 0.943], ["O", 0.1146, 0.0155, 0.9474]]}, "definitions": "The barrier for holes is the channel's valence edge less the insulator's, and that for electrons is the insulator's conduction edge less the channel's. By our own rule, the glass's valence edge passes over one filled level for every 20 anions, which in oxides usually puts it 0.2 to 0.7 eV under the highest, and with nitrogen can put it further. Its conduction edge passes over up to as many empty levels that are spread over fewer than ten atoms.", "run_times": ["r²SCAN and HSE06 on the channel's crystal in our DFT code (8 atoms): 64 s on 16 vCPUs (AMD EPYC).", "melt, quench and vibrations of the glass with PET-MAD, 6 runs (132 atoms): 2,167 to 2,276 s each on 4 vCPUs (AMD EPYC).", "r²SCAN relaxation of the glass in our DFT code, 6 runs (132 atoms): 111 to 925 s each on 16 vCPUs (AMD EPYC, Intel Xeon).", "levels of the glass in our DFT code, once with HSE06 and twice with dielectric-dependent PBE0, 6 runs (132 atoms): 323 to 548 s each on 16 vCPUs (AMD EPYC).", "melt and quench of the insulator on the channel with PET-MAD, 10 runs (298 atoms): 864 to 1,946 s each on 16 vCPUs (AMD EPYC, Intel Xeon).", "r²SCAN relaxation of the stack in our DFT code, 10 runs (298 atoms): 398 to 759 s each on 16 vCPUs (AMD EPYC, Intel Xeon)."]}